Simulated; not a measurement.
{"formula": "Hf2TaCo2", "space_group": "Immm", "property": "optical response and colour of a metal", "method": {"name": "r²SCAN", "program": "dft", "known_error": "In our tests on 21 metals, its reflectance near 633 nm missed the measured one by 4 percentage points in the median, but by 19 to 28 in copper, TiN and AuAl₂, and in an earlier test by 38 in VN."}, "notes": ["The spectrum is that of independent particles, without local fields or spin–orbit coupling. The free electrons' damping isn't calculated, but taken as 0.1 eV. The transitions between bands are smeared by 0.1 eV, and their lifetimes, which would smooth peaks and dips, are left out.", "A reflectance is a flat surface's at normal incidence, and the colour is that of its mirror reflection in daylight. They and ε are means over polarisations. The film is free-standing and has that mean ε, and the sunlight is AM1.5G. The sphere is far smaller than the wavelength, and a value for a range is a mean over photon energy.", "The lowest plasmon is taken as the first energy at which ε₁ rises through zero with an ε₂ under 2, or under 5 if that zero is sharp. The strongest peak of energy loss can lie far higher. Over 8 eV ε₁ often grazes zero, so the plasmon can be many eV wide, and another zero could have counted. Its energy hasn't been tested against measurement.", "The remaining notes are on the crystal's structure and ground state.", "r²SCAN puts the magnetic metals Cr, Fe and Co too low in energy beside many of their compounds, so one that has been made can seem unstable, most of all where that element is among its competing phases."], "values": {"unscreened_plasma_energy_of_free_electrons_eV": 3.86, "least_unscreened_plasma_energy_over_polarisations_eV": 3.74, "polarisation_of_plasmon_and_onset": "none, as they are those of the mean ε", "lowest_plasmon_eV": 18.26, "interband_onset_eV": null, "reflectance_percent": {"450 nm": 56, "550 nm": 60, "633 nm": 59, "650 nm": 60}, "permittivity_at_633_nm": {"ε1": -1.8, "ε2": 26}, "interband_ε2": {"0.5 eV": 69, "0.75 eV": 48, "1 eV": 45, "1.25 eV": 42, "1.5 eV": 33, "2 eV": 26, "3 eV": 15, "5 eV": 9.6}, "plasmonic_quality_−ε1/ε2_at_633_nm": 0.07, "colour_CIELAB": {"L*": 82, "a*": -2, "b*": 3, "C*": 4}, "sunlight_absorbed_by_an_opaque_piece_percent": 38, "daylight_through_a_10_nm_film_percent": 17, "width_of_hyperbolic_range_eV": 0.0, "absorption_of_a_small_sphere_in_water_um2_per_um3": {"400 to 700 nm": 13, "700 to 1350 nm": 3.9}, "mean_interband_ε2_from_800_to_2500_nm": 45}, "structure": {"cell": {"a": 3.847, "b": 5.275, "c": 8.105}, "sites": [["Hf", "4i", 0, 0, 0.2982], ["Ta", "2b", 0, 0.5, 0.5], ["Co", "4g", 0, 0.272, 0]], "relaxed_in": "r²SCAN", "starting_structure": "a calculated one from the Alexandria database"}, "ground_state": {"method": "r²SCAN", "program": "dft", "energy_above_hull_meV_per_atom": 152, "magnetic_order": "none"}, "notes_on_the_results": {"notes": ["The free electrons' plasma energy is 3.86 eV (4.0 along a, 3.8 along b and 3.7 along c). The mean ε₁ first rises through zero at 0.82 eV, but with an ε₂ of 50 that is too damped to count as a plasmon. The lowest zero that is sharp, or has little loss, is the plasmon at 18.26 eV.", "The mean ε₂ of the transitions between bands is already over 1 at 0.3 eV, the lowest energy that is looked at, so no onset is given. A clear window, in which it stays under 1 just above the plasmon, is looked for only where the plasmon lies under 5 eV.", "At 633 nm, by axis, ε is −1.8 + 27i along a, 0.15 + 28i along b and −3.8 + 22i along c.", "The absorption of a small sphere of it in water has no strong, clear peak between 0.5 and 5 eV, but rises to 55 μm² per μm³ by 5 eV. The sphere's plasmon needs ε₁ near −3.5 and a small ε₂.", "From 0.61 eV to 1.30 eV, ε₁ is negative for one polarisation and positive for another, and that is the widest of several such stretches. But to count as hyperbolic it has to be larger in size than ε₂ in both, and no such range is 0.05 eV wide. Within that stretch it comes nearest at 0.75 eV, where ε is 12 + 54i along a, −11 + 47i along b and −11 + 54i along c."]}, "run_times": {"this_property": ["r²SCAN single point with independent-particle optics (5 atoms, 768 k-points, 384-point k-mesh for the optics, 102 bands, k·p interpolation between the k-points): 80 s on 4 vCPUs (AMD EPYC)."]}}